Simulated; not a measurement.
{"formula": "CaGa2I6", "space_group": "R3", "property": "refractive index and optical absorption", "method": {"name": "r²SCAN+rVV10 by independent particles, moved to HSE06's gap, without excitons, local fields, phonons or spin–orbit coupling", "program": "dft", "known_error": "In our tests on 54 crystals with direct gaps over 1.2 eV, it missed the refractive index measured below the gap by 3% on average, while Abbe numbers were about a quarter too high, and absorption near the edge was often only half the measured."}, "notes": ["Local fields would lower the index and the absorption most for light polarised perpendicular to its layers. In our tests on four layered semiconductors, that index less the one within the layers was 0.2 to 0.6 too high, so a large birefringence may be half the real one, and a small one many times too small or of the wrong sign. If p, d or f levels of I form a band edge, spin–orbit coupling mixes them, which can brighten a weak or forbidden transition, though not one that parity forbids, and can shrink the spread between polarisations.", "The onsets share the error of HSE06's gap. In our tests on 31 oxides and halides of Zn, Cd, Ga, In, Ge, Sn or Sb, HSE06's gap was nearly always narrower than the measured one, by 0.55 eV on average.", "Coordinates of k are in the reciprocal axes of the conventional cell.", "The remaining notes are on the crystal's structure and ground state.", "The gap of a halide in r²SCAN+rVV10 is typically 25 to 35% too narrow, by our tests."], "caution": "Some of these results are doubtful; see the notes after them.", "values": {"refractive_index_at_long_wavelengths": 2.11, "electronic_permittivity": 4.45, "refractive_index_at_589_nm": 2.21, "refractive_index_at_589_nm_by_polarisation": {"across c": 2.23, "along c": 2.17}, "birefringence_at_long_wavelengths": 0.078, "birefringence_at_589_nm": 0.06, "abbe_number": 14, "onset_of_direct_absorption_at_1_per_μm_eV": 3.44, "onset_above_band_gap_eV": 0.12, "onset_of_direct_absorption_at_10_per_μm_eV": 3.46, "direct_absorption_at_589_nm_per_μm": 0, "efficiency_of_an_ideal_solar_cell_0.5_μm_thick_by_direct_absorption_percent": 1.5}, "structure": {"cell": {"a": 7.349, "c": 22.925}, "sites": [["Ca", "3a", 0, 0, 0], ["Ga", "3a", 0, 0, 0.281], ["Ga", "3a", 0, 0, 0.3847], ["I", "9b", 0.004, 0.3395, 0.7565], ["I", "9b", 0.0053, 0.6647, 0.5764]], "relaxed_in": "r²SCAN+rVV10", "starting_structure": "a calculated one from the Open Quantum Materials Database"}, "ground_state": {"method": "r²SCAN+rVV10", "program": "dft", "energy_above_hull_meV_per_atom": 0, "magnetic_order": "none"}, "notes_on_the_results": {"notes": ["Every transition is moved up by 0.54 eV, which makes the least direct gap 3.44 eV, as in HSE06. The band gap in HSE06 is 3.32 eV, and without phonons nothing is absorbed between the two.", "The transition across r²SCAN+rVV10's least direct gap, at a point near k = (0.24, 0.37, 0.95), is weak: its Kane energy 2|p|²/m is 0.79 eV, as a mean over polarisations (0.00 across c and 2.4 along c). The first transition at that point whose mean Kane energy is 1 eV or more lies 1.46 eV higher. But absorption is strong just above that gap, so the transition across the least direct gap doesn't describe the edge.", "Some polarisation reaches 1 per μm at 3.44 eV, and at 4.00 eV all of them do, a spread of 0.56 eV. By axis, it is first reached at 4.00 eV across c and 3.44 eV along c.", "Up to 10 eV, the mean ε₂, smoothed by 0.1 eV, has peaks of 2.4 at 3.7 eV, 2.3 at 4.3 eV, 6.9 at 5.1 eV and 6.2 at 6.3 eV.", "Spin–orbit coupling, which is left out, narrows the least direct gap by 0.12 eV, and may move the onsets by as much."]}, "run_times": {"this_property": ["HSE06 single point with band energies (9 atoms, 25 k-points, bands at 6 k-points): 40 s on 16 vCPUs (AMD EPYC).", "r²SCAN+rVV10 single point with independent-particle optics (9 atoms, 4×4×4 k-mesh, 134 bands, k·p interpolation between the k-points): 29 s on 4 vCPUs (AMD EPYC).", "r²SCAN+rVV10 single point with independent-particle optics (9 atoms, 4×4×4 k-mesh, 1 k-point for the optics, 29 empty bands): 35 s on 4 vCPUs (AMD EPYC).", "Together these used 15 vCPU-minutes."]}}